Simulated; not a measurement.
{"formula": "In3PO4", "space_group": "P6_3", "property": "point defect", "of": {"defect": "In vacancy"}, "method": {"name": "HSE06 supercell at one k-point, with the atoms held where r²SCAN left them after a search in PBEsol, and corrected for its size", "program": "VASP 6.6.1, with our DFT code for the band gap and the permittivities, and pydefect 0.10.1 for the correction"}, "notes": ["Charges from +1 to −1 were calculated, in a supercell of 48 atoms whose images lie 9.6 Å apart. There, at one mean-value k-point, away from Γ, VASP relaxed eight defect structures with PBEsol, and then, with r²SCAN, the best at each charge that the defect held. A relaxation stops, often at its first step in the second functional, once it is predicted to gain under 4 meV more in the first or 8 meV in the second, and that gain is counted. One that runs out of steps may have up to 50 meV left. The size correction (after Kumagai and Oba) uses a static permittivity of 19.4 to 19.8 by axis.", "A shallow level's depth isn't the hybrid's own, since the model takes its mass and permittivity from the study in r²SCAN.", "The remaining notes are on the crystal's structure and ground state.", "The gap of an oxide of Zn, Cd, In or tetravalent Sn in r²SCAN is often half the real one."], "caution": "Some of these results are doubtful; see the notes after them.", "structure": {"cell": {"a": 8.324, "c": 4.835}, "sites": [["In", "6c", 0.0871, 0.351, 0], ["P", "2b", "1/3", "2/3", 0.5107], ["O", "2b", "1/3", "2/3", 0.1896], ["O", "6c", 0.1319, 0.5513, 0.6177]], "relaxed_in": "r²SCAN", "starting_structure": "a calculated one, made by putting other elements into a structure from the Materials Project or the Crystallography Open Database and relaxing it with the learned potential PET-OMat"}, "values": {"host_band_gap_eV": 1.18, "stable_charges": [0, -1], "transition_levels": [{"charges": "0/-1", "above_valence_band_eV": 0.02, "below_conduction_band_eV": 1.17, "kind": "shallow acceptor"}]}, "ground_state": {"method": "r²SCAN", "program": "our DFT code", "energy_above_hull_meV_per_atom": 51, "magnetic_order": "none"}, "notes_on_the_results": {"notes": ["VASP then ran HSE06 on two of the defect's structures and on the perfect cell, with the atoms held. Those are the states that were stable in r²SCAN or might become so, and the hybrid hasn't tested any other charge. The valence-band top is the perfect cell's highest level, moved by r²SCAN's step from its k-point to the true top, and the gap of 1.2 eV is HSE06's by our DFT code.", "As the Fermi level rises through the gap, the defect's charge goes from 0 to −1. (0/−1) is shallow: no deeper state of its hole was found, and a hydrogen-like model with a calculated band mass of 0.54 free-electron masses binds it by roughly 0.019 eV. No positive state was found to be stable in the gap.", "Counting from the valence-band top, the study from r²SCAN's energies, in the same gap, has (0/−1) shallow, about 0.019 eV from the valence-band top by a hydrogen-like model.", "At a charge of −1, its 3 nearest O (at first 2.39 to 2.56 Å away) move about 0.15 Å outwards.", "In HSE06 some of the charge is in a band at a charge of 0, so that state is left out.", "These further numbers aren't settled. A state at a charge of 0 isn't counted, since some of the charge is in a band. If it is counted, then by HSE06's own states, at 0 and −1, (0/−1) lies 0.02 eV inside the valence band. The energy of so spread a hole depends on the cell. At its one k-point, the perfect crystal's highest filled level lies 0.25 eV below the valence-band top, and the hole gains up to 0.15 eV by exchange with itself."], "on_the_method": {"known_error": "This sort of defect wasn't checked systematically, but donors' levels deeper than 0.1 eV were 0.3 eV from measured ones on average, and anion vacancies' 0.5 eV."}}, "run_times": {"this_property": ["Our DFT code, r²SCAN single point (16 atoms, 45 k-points): 10 s on 4 vCPUs (Intel Xeon).", "Our DFT code, HSE06 single point with band energies (16 atoms, 96 k-points, bands at 4 k-points): 3.0 min on 16 vCPUs (AMD EPYC).", "Our DFT code, r²SCAN single point with band energies (16 atoms, 96 k-points, bands at 4 k-points): 21 s on 4 vCPUs (AMD EPYC).", "Our DFT code, r²SCAN DFPT Γ-point phonons, permittivity and Born charges with their ground state (16 atoms, 96 k-points, further k-points of its own for the field's response): 85 s on 16 vCPUs (AMD EPYC).", "pydefect, finite-size charge corrections, 8 runs: 2 to 4 s each on 4 vCPUs (AMD EPYC), summing to 22 s.", "Its runs, timed or not, include those on the perfect crystal, and the semilocal search for the defect's structures."]}}